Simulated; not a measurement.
{"formula": "RbBr", "space_group": "Fm-3m", "property": "the electronic and static permittivities, Born charges and optical vibrations at Γ", "method": {"name": "the dielectric response, starting from the crystal as relaxed in r²SCANh", "program": "our DFT code", "run_in": "r²SCANh", "as_run": ["Our DFT code calculated the response to a field and the vibrations at Γ by perturbation theory in r²SCANh, for the relaxed crystal."], "by_quantity": ["birefringence: r²SCANh, of the electrons alone, at long wavelengths; in size", "refractive index: r²SCANh, of the electrons alone, at long wavelengths"], "in_general": "Perturbation theory gives the electronic permittivity and, except in most magnets, the Born charges. Where it can't take the ground state's functional, another stands in. Harmonic vibrations give the ions' part. Against measurements, r²SCAN's electronic permittivity was typically 5% off (HSE06's 2%), at worst 31% high or 66% low, and the top frequency 3%. Across 120 crystals, r²SCAN's static permittivity was typically 4% off below 20, and 21% above. Our DFT code gives the electrons' response and force constants. A repeat uses VASP. Our own scripts take slopes where runs give only forces or Berry phases, impose symmetry and sum rules, find the modes, and apply Gonze and Lee's formulas."}, "notes": ["Our DFT code calculated the response to a field and the vibrations at Γ by perturbation theory in r²SCANh, for the relaxed crystal."], "structure": {"cell": {"a": 6.923}, "sites": [["Rb", "4a", 0, 0, 0], ["Br", "4b", 0.5, 0.5, 0.5]], "relaxed_in": "r²SCANh", "starting_structure": "a measured one from the Crystallography Open Database"}, "values": {"electronic_permittivity": 2.38, "static_permittivity": 4.8, "refractive_index": 1.542, "birefringence": 0, "lowest_optical_vibration_at_Γ_in_cm⁻¹": 88, "highest_vibration_at_Γ_without_the_longitudinal_shift_in_cm⁻¹": 88, "highest_vibration_at_Γ_with_the_longitudinal_shift_in_cm⁻¹": 125}, "notes_on_the_results": {"notes": ["Electronic permittivity ε∞, with the ions held: 2.38. Well below the gap and above the vibrations, the mean gives a refractive index of 1.542.", "Born charges in e, as means over directions: Rb +1.14, Br −1.14.", "Static permittivity, with the ions free and the cell held: 4.78. The ions' part comes from the vibration at 88 cm⁻¹, whose kinetic energy is 52% Br and 48% Rb.", "Optical vibrations at Γ, without the longitudinal shift, in cm⁻¹: 88* (×3). Those marked * are infrared-active. With the field that a long polar wave brings, the highest frequency in any direction is 125 cm⁻¹."]}, "run_times": {"this_calculation": ["Our DFT code, r²SCANh DFPT Γ-point phonons with their ground state (2 atoms, 5×5×5 k-mesh): 22 s on 16 vCPUs (Intel Xeon).", "Our DFT code, r²SCANh single point (2 atoms, 3×3×3 k-mesh): 2 s on 16 vCPUs (Intel Xeon).", "Our DFT code, r²SCANh DFPT permittivity and Born charges with their ground state, 2 runs (2 atoms): 6 s (3×3×3 k-mesh) and 12 s (5×5×5 k-mesh) on 16 vCPUs (Intel Xeon).", "Together these used 11 vCPU-minutes."]}}